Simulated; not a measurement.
{"formula": "Li5FeF8", "space_group": "Cmmm", "property": "magnetic ground state among collinear orders", "method": {"name": "r²SCAN+U (U = 2.5 eV on Fe)", "program": "dft", "known_error": "On oxides and halides with a U in our tests, it told rightly whether a magnet has a net moment or is an antiferromagnet in 158 of 184, missed measured ordered moments by 0.3 μB on average, and gave an order to 10 of 11 that really have none. Its competing phases and elements may have used any of our builds. Put on one zero, their energies agreed within 0.13 meV per atom in nine of ten, but about one magnetic run in fifty ended in another state."}, "notes": ["The moments are spins alone, and a site's is that within a sphere whose radius is about 0.4 of its atom's shortest bond.", "A label such as F2 counts that element's sites, in the structure's order.", "In our tests on five chlorides and bromides, the gap in r²SCAN with a U was up to 1.5 eV too narrow. We have tested no fluoride, whose gap may be several eV too narrow."], "caution": "Some of these results are doubtful; see the notes after them.", "values": {"magnetic_order": "antiferromagnetic", "kind_of_order_is_decided_in_this_method": false, "net_moment_μB_per_formula_unit": 0.0, "site_moments_μB": {"Fe": [4.06, -4.06], "F2": [0.09, -0.09], "F3": [0.1, -0.1]}, "list_of_orders": [{"order": "the ground state's order (spins opposed in half of the Fe–Fe pairs at 5.01 Å and all at 5.88 Å)", "energy_meV_per_magnetic_atom": -0.4}, {"order": "spins opposed in none of the Fe–Fe pairs at 5.01 Å and all at 5.88 Å", "energy_meV_per_magnetic_atom": -0.4}, {"order": "spins opposed in all of the Fe–Fe pairs at 5.01 Å and all at 5.88 Å", "energy_meV_per_magnetic_atom": -0.1}, {"order": "spins opposed in half of the Fe–Fe pairs at 5.01 Å and none at 5.88 Å", "energy_meV_per_magnetic_atom": 0.0}, {"order": "parallel spins", "energy_meV_per_magnetic_atom": 0}]}, "structure": {"cell": {"a": 5.714, "b": 8.236, "c": 5.88}, "sites": [["Li", "2a", 0, 0, 0], ["Li", "8m", 0.25, 0.25, 0.2238], ["Fe", "2d", 0, 0, 0.5], ["F", "4i", 0, 0.2331, 0], ["F", "4j", 0, 0.2353, 0.5], ["F", "8o", 0.2273, 0, 0.258]], "relaxed_in": "r²SCAN+U (U = 2.5 eV on Fe)", "starting_structure": "a calculated one from the Materials Project"}, "ground_state": {"method": "r²SCAN+U", "program": "dft", "energy_above_hull_meV_per_atom": 47}, "notes_on_the_results": {"notes": ["By their coarse meshes of k-points, the list's energies can be several meV off.", "The lowest orders that were compared lie within 1 meV per magnetic atom of each other, so in this method the crystal would order only below about 10 K, if at all, unless other pairs of spins couple more strongly.", "The magnetic order is undecided, since the lowest states are too close to rank with confidence. One of them has a net moment of 5.0 μB per formula unit, and the values are for another. Spins are opposed in half of the Fe–Fe pairs at 5.01 Å and in all at 5.71 Å. The spins form alternating (111) layers, 3.7 Å apart.", "This is the lowest state found from seven collinear starts. The list's distances and energies, per Fe, are from rougher runs with fewer k-points, on the structure relaxed from parallel spins. With the full k-points, and relaxed only where that promised a gain, this state lies 0.4 meV per Fe below parallel spins. Relaxing this order promised next to no gain, so its structure is the one to which the parallel start relaxed. The gap depends on the order: in r²SCAN+U and on the same k-points, another state, with a net moment of 5.0 μB per formula unit, has a gap that is 0.16 eV narrower. The list leaves out further states, from +0.3 up."]}}